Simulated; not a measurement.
{"material": "amorphous SiO₂/largely crystalline HfO₂ with an oxide layer of 50% Al and 50% Ho, at 10.9×10¹⁴ cations/cm²", "family": "thinner and thicker dipole layers between amorphous silica and largely crystalline hafnia", "design": {"dopant": "Al", "codopant": "Ho", "share": 50, "cations": 12}, "added_cations_1e14_per_cm2": {"Al": 5.44, "Ho": 5.44}, "method": "Learned potentials made this structure. NEP89 quenched the two films, and PET-MAD relaxed them, and then, with every mass set to 25 u, melted the middle of the stack at 5000 K, held it at 3200 K for 4.5 ps, cooled it to 1400 K in 9 ps and then to 100 K, and relaxed it. r²SCAN in our DFT code at 500 eV (PAW, Γ point, dipole correction) then relaxed it for up to 12 steps, towards 0.12 eV/Å. Atoms tagged 0 stayed where the potentials put them, and those tagged 2 moved as one body. The undoped stacks' and crystalline oxides' values were calculated beforehand in our DFT code, with the same PAW files. A threshold shift is the vacuum step of a blank, which is the same stack with a layer of HfO₂, less this stack's. The learned potential is poor for open 4f shells, so it melted Y in place of Ho, and only the DFT relaxation tells the two apart. There Ho is trivalent, with its 4f electrons held in the core, so their levels are left out of the gap. The blank's layer has as many cations as this one. What HSE06 adds to the blank is taken from a blank with eight. No cell was tested for whether bonds still join the silica to the hafnia.", "check_against_measurements": "At this dose the method failed its check. With La, Al and Y, mean shifts from the blank were 0.37 V off, where predicting no shift gives 0.29, though the three came out in the measured order. From the stack with no layer, which wasn't the check's zero, they were 0.20 V off. The measured values were interpolated or scaled from other doses, and the other elements and quantities are unchecked at this one. Measured with Al alone, in other stacks: +40 mV for each 10¹⁴/cm² (Suarez-Segovia et al., IEEE Electron Device Letters), and +0.12 V for 0.56 nm of its oxide (Zheng et al., IEEE Transactions on Electron Devices, 2022). No measured shift was compared for Ho.", "limits": "There is no silicon channel, gate metal or fixed charge, and the layer was put at the interface by hand. The potentials have no explicit long-range electrostatics. PET-MAD's energies favour large dipoles more than r²SCAN's do, so it probably exaggerates differences between layers. The slab's free faces can set its gap. The melt's height is fixed by an assumed volume for each oxide, which the added thickness mostly repeats.", "note": "This is one small glass. Its step scatters from glass to glass by 0.6 to 1.2 V, depending on the layer, so only the mean of many is a prediction. A state's shares are as our DFT code divides it among the atoms, and another division would give other shares.", "caution": "Some of these results are doubtful; see the notes after them.", "zero_of_the_shifts": "The blank only adds HfO₂ to HfO₂, which should shift nothing, yet its vacuum step lies 0.41 ± 0.05 V from that of the stack with no layer, for an unknown cause. So the zero of these shifts is unsure by about that much, and those from the blank were mostly more negative than the measured ones. This layer's mean shift is negative from the blank and positive from the stack with no layer, so the calculation doesn't show which way it moves a threshold.", "threshold_shift_of_all_cells_V": {"mean": -0.282, "standard_error": 0.087, "cells": 128, "mean_from_the_stack_with_no_layer": 0.128}, "r2SCAN": {"vacuum_step_hafnia_less_silica_eV": -2.112, "slab_gap_eV": 3.779, "highest_filled_state_shares": {"O": 0.95, "Si": 0.04, "Hf": 0.0, "Al": 0.0, "Ho": 0.0}, "lowest_empty_state_shares": {"O": 0.39, "Si": 0.0, "Hf": 0.61, "Al": 0.0, "Ho": 0.0}, "threshold_shift_V": 0.97, "largest_force_left_eV_per_angstrom": 0.054, "dopants": {"Al": {"effective_coordination_number": 4.05, "oxygen_bond_angstrom": 1.788, "share_of_its_oxygens_on_Si": 0.3, "share_of_its_oxygens_on_Hf": 0.4}, "Ho": {"effective_coordination_number": 4.93, "oxygen_bond_angstrom": 2.234, "share_of_its_oxygens_on_Si": 0.54, "share_of_its_oxygens_on_Hf": 0.43}}, "Si_O_Si_bridges": 39, "oxygens_on_one_Si": 18, "O_O_bonds": 0}, "structure_from_the_learned_potentials": {"cell_angstrom": [10.5, 10.5, 30.0], "elements": "O O O O O O Si O Si Si Si O O O O O Si Si Si O O O O O O Si Si Si O O O Si O O O O Si O O O O Si O O O O Si Si O O Si Si O O Si O O O O O Si Si Si Si O O O Si O O O Si O O Hf O O Hf O Hf O O O Hf O Hf O O O O Hf O Hf Hf Hf Hf O O O O O O Hf O O O Hf O Hf O O O O Hf O O Hf Hf O O O Hf O O Hf O Hf O O O Hf Hf O O O Hf Hf O O O O Hf O O O Al O O O O Al O Ho O O O Ho O O Ho O Al Al Al Ho O O O Ho Al O Ho O O", "tags": "101110011011010001010010011000100001011110010000100011110011111001010101211122122221221112212111211211222111121122221212211221122111221221112221111111111111111111111111111111", "positions_angstrom": [[7.998, 2.834, 9.653], [5.072, 6.774, 6.507], [3.75, 7.13, 10.279], [2.623, 5.218, 12.988], [9.766, 0.266, 12.383], [7.881, 7.636, 6.17], [1.552, 8.604, 6.512], [6.285, 7.719, 10.871], [3.474, 5.541, 9.862], [4.148, 9.952, 6.345], [8.165, 0.324, 11.95], [2.037, 5.0, 10.296], [2.979, 3.093, 6.414], [4.036, 1.236, 12.845], [3.766, 5.393, 8.237], [9.77, 1.144, 8.601], [4.413, 2.364, 6.646], [4.766, 7.761, 11.396], [8.202, 1.289, 9.005], [4.479, 4.785, 10.961], [1.189, 4.68, 7.996], [5.832, 3.13, 6.338], [1.903, 10.273, 12.415], [2.469, 7.542, 7.377], [9.342, 5.638, 5.448], [10.362, 8.217, 10.471], [3.43, 0.096, 11.892], [9.357, 4.074, 5.895], [6.7, 7.83, 8.361], [0.802, 9.751, 7.376], [0.732, 6.974, 9.791], [0.252, 5.694, 8.857], [4.373, 0.968, 5.797], [9.897, 6.681, 7.856], [2.63, 5.498, 5.914], [7.432, 5.645, 9.594], [3.447, 0.871, 8.799], [7.563, 1.698, 12.539], [0.417, 9.661, 9.878], [4.723, 6.785, 12.728], [0.085, 7.787, 12.018], [7.42, 2.819, 6.617], [1.883, 1.278, 8.615], [7.001, 7.677, 14.725], [0.444, 3.66, 5.807], [4.423, 2.023, 8.234], [1.805, 4.212, 6.539], [0.62, 0.262, 8.615], [4.279, 9.205, 11.898], [3.784, 10.035, 7.937], [9.432, 7.019, 6.316], [6.34, 7.835, 6.784], [0.371, 9.724, 14.672], [9.838, 4.82, 9.971], [7.35, 7.278, 9.737], [10.499, 4.336, 13.867], [8.34, 2.939, 5.209], [7.462, 1.465, 7.551], [1.429, 4.742, 20.671], [3.59, 0.621, 10.368], [2.097, 3.855, 17.451], [8.234, 4.35, 10.212], [9.339, 4.725, 14.983], [3.541, 6.37, 6.962], [8.438, 3.956, 7.293], [7.912, 0.315, 10.281], [2.795, 9.296, 5.639], [4.132, 5.244, 12.509], [5.598, 9.187, 6.219], [8.776, 7.987, 10.065], [0.24, 7.899, 5.773], [0.602, 0.183, 13.32], [7.888, 3.129, 22.772], [0.497, 0.807, 17.304], [2.669, 6.56, 20.622], [3.824, 7.294, 15.841], [7.887, 10.13, 22.773], [4.049, 1.375, 23.27], [6.065, 6.864, 19.463], [1.384, 6.624, 24.365], [7.932, 1.377, 24.73], [10.416, 6.626, 22.971], [10.415, 3.126, 22.973], [7.92, 3.117, 20.566], [2.679, 4.875, 24.741], [1.384, 3.124, 24.365], [3.51, 8.371, 21.208], [6.086, 4.883, 17.024], [9.176, 1.42, 21.144], [7.931, 4.877, 24.728], [6.638, 3.124, 24.36], [6.674, 1.455, 20.778], [9.301, 4.875, 23.257], [2.75, 3.082, 20.573], [5.385, 4.74, 18.929], [7.897, 10.265, 20.711], [0.238, 1.375, 24.786], [1.459, 1.476, 20.708], [1.005, 6.943, 19.431], [5.492, 1.374, 24.791], [8.829, 8.364, 20.949], [6.276, 9.553, 19.815], [1.384, 10.124, 24.366], [0.237, 4.876, 24.787], [2.638, 6.628, 22.784], [8.386, 8.575, 17.527], [6.831, 3.344, 13.238], [6.629, 4.748, 20.674], [5.337, 1.14, 19.338], [10.414, 10.124, 22.974], [9.059, 10.389, 19.092], [3.919, 1.327, 21.155], [5.162, 10.125, 22.978], [6.638, 6.624, 24.359], [2.679, 1.378, 24.742], [5.491, 8.374, 24.79], [9.945, 8.441, 18.873], [9.302, 1.375, 23.258], [0.928, 9.702, 19.689], [2.636, 3.129, 22.782], [7.889, 6.628, 22.772], [7.685, 6.491, 20.61], [2.112, 3.151, 15.977], [2.679, 8.377, 24.739], [4.051, 8.374, 23.268], [9.118, 4.888, 21.111], [10.423, 5.003, 19.397], [5.491, 4.874, 24.79], [7.93, 8.376, 24.727], [9.589, 3.351, 15.915], [2.617, 10.197, 20.656], [0.11, 1.28, 19.187], [0.237, 8.373, 24.787], [5.162, 3.124, 22.978], [7.724, 10.065, 15.512], [6.638, 10.123, 24.36], [9.302, 8.374, 23.257], [9.021, 6.466, 19.083], [3.382, 4.814, 17.754], [3.615, 7.276, 18.922], [5.163, 6.624, 22.976], [4.049, 4.874, 23.269], [2.636, 10.131, 22.783], [3.912, 4.962, 20.936], [7.739, 4.499, 14.634], [0.632, 2.977, 14.972], [6.809, 3.186, 18.805], [7.398, 9.621, 12.67], [5.126, 4.45, 13.531], [5.092, 9.871, 14.747], [7.076, 9.76, 17.143], [0.597, 8.462, 17.057], [9.157, 8.271, 15.472], [4.334, 2.92, 19.239], [9.575, 6.179, 15.543], [6.03, 2.381, 14.981], [0.805, 5.657, 11.951], [9.514, 3.124, 19.163], [7.863, 4.339, 11.792], [5.662, 6.11, 15.202], [2.912, 10.125, 16.119], [6.698, 9.376, 14.234], [5.076, 8.4, 19.04], [1.16, 10.045, 16.313], [2.233, 6.834, 17.322], [3.934, 10.125, 19.135], [0.885, 4.985, 17.522], [0.999, 1.596, 14.032], [7.284, 2.895, 16.68], [4.274, 8.984, 16.016], [5.515, 8.826, 17.308], [4.077, 1.359, 14.888], [1.731, 2.871, 18.693], [6.465, 0.882, 17.64]]}, "structure_after_r2SCAN": {"cell_angstrom": [10.5, 10.5, 30.0], "elements": "O O O O O O Si O Si Si Si O O O O O Si Si Si O O O O O O Si Si Si O O O Si O O O O Si O O O O Si O O O O Si Si O O Si Si O O Si O O O O O Si Si Si Si O O O Si O O O Si O O Hf O O Hf O Hf O O O Hf O Hf O O O O Hf O Hf Hf Hf Hf O O O O O O Hf O O O Hf O Hf O O O O Hf O O Hf Hf O O O Hf O O Hf O Hf O O O Hf Hf O O O Hf Hf O O O O Hf O O O Al O O O O Al O Ho O O O Ho O O Ho O Al Al Al Ho O O O Ho Al O Ho O O", "tags": "101110011011010001010010011000100001011110010000100011110011111001010101211122122221221112212111211211222111121122221212211221122111221221112221111111111111111111111111111111", "positions_angstrom": [[8.013, 2.821, 9.652], [5.072, 6.774, 6.507], [3.802, 7.116, 10.296], [2.714, 5.297, 12.981], [9.927, 0.327, 12.181], [7.881, 7.636, 6.17], [1.552, 8.604, 6.512], [6.375, 7.644, 10.859], [3.52, 5.531, 9.862], [4.148, 9.952, 6.345], [8.316, 0.3, 11.82], [2.092, 4.979, 10.294], [2.979, 3.093, 6.414], [4.156, 1.254, 12.769], [3.766, 5.393, 8.237], [9.77, 1.144, 8.601], [4.413, 2.364, 6.646], [4.867, 7.736, 11.375], [8.202, 1.289, 9.005], [4.536, 4.771, 10.943], [1.189, 4.68, 7.996], [5.832, 3.13, 6.338], [2.052, 10.214, 12.193], [2.469, 7.542, 7.377], [9.342, 5.638, 5.448], [10.389, 8.208, 10.45], [3.594, 0.085, 11.826], [9.357, 4.074, 5.895], [6.7, 7.83, 8.361], [0.802, 9.751, 7.376], [0.77, 6.956, 9.79], [0.252, 5.694, 8.857], [4.373, 0.968, 5.797], [9.897, 6.681, 7.856], [2.63, 5.498, 5.914], [7.479, 5.621, 9.496], [3.447, 0.871, 8.799], [7.669, 1.64, 12.437], [0.432, 9.644, 9.852], [4.857, 6.763, 12.706], [0.108, 7.803, 12.004], [7.42, 2.819, 6.617], [1.883, 1.278, 8.615], [7.299, 7.67, 14.513], [0.444, 3.66, 5.807], [4.423, 2.023, 8.234], [1.805, 4.212, 6.539], [0.62, 0.262, 8.615], [4.453, 9.205, 11.858], [3.784, 10.035, 7.937], [9.432, 7.019, 6.316], [6.34, 7.835, 6.784], [0.614, 9.681, 14.399], [9.869, 4.804, 9.952], [7.403, 7.245, 9.692], [10.687, 4.194, 13.526], [8.34, 2.939, 5.209], [7.462, 1.465, 7.551], [1.962, 4.802, 20.256], [3.732, 0.633, 10.328], [2.522, 3.934, 17.005], [8.272, 4.35, 10.156], [9.584, 4.654, 14.66], [3.541, 6.37, 6.962], [8.438, 3.956, 7.293], [7.921, 0.261, 10.202], [2.795, 9.296, 5.639], [4.22, 5.244, 12.493], [5.598, 9.187, 6.219], [8.825, 7.95, 10.013], [0.24, 7.899, 5.773], [0.774, 0.169, 13.08], [8.467, 3.191, 22.331], [0.919, 0.86, 16.896], [3.183, 6.62, 20.191], [4.24, 7.351, 15.54], [8.466, 10.192, 22.332], [4.628, 1.438, 22.828], [6.536, 6.934, 19.149], [1.963, 6.687, 23.923], [8.51, 1.44, 24.288], [10.995, 6.689, 22.53], [10.994, 3.188, 22.532], [8.444, 3.158, 20.162], [3.258, 4.937, 24.3], [1.963, 3.187, 23.924], [4.116, 8.435, 20.741], [6.576, 4.938, 16.764], [9.734, 1.461, 20.706], [8.51, 4.939, 24.286], [7.217, 3.186, 23.918], [7.217, 1.497, 20.441], [9.88, 4.938, 22.816], [3.232, 3.138, 20.137], [5.863, 4.789, 18.615], [8.408, 10.309, 20.285], [0.817, 1.437, 24.344], [1.993, 1.523, 20.263], [1.493, 6.975, 19.039], [6.071, 1.436, 24.349], [9.361, 8.41, 20.523], [6.745, 9.608, 19.487], [1.963, 10.186, 23.924], [0.816, 4.938, 24.346], [3.217, 6.691, 22.342], [8.826, 8.56, 17.189], [6.901, 3.283, 13.089], [7.184, 4.803, 20.277], [5.858, 1.24, 19.0], [10.993, 10.187, 22.533], [9.548, 10.429, 18.665], [4.454, 1.392, 20.735], [5.741, 10.187, 22.536], [7.217, 6.686, 23.917], [3.258, 1.44, 24.301], [6.07, 8.436, 24.349], [10.424, 8.464, 18.472], [9.88, 1.438, 22.816], [1.434, 9.747, 19.271], [3.215, 3.192, 22.341], [8.468, 6.691, 22.331], [8.215, 6.551, 20.183], [2.477, 3.129, 15.586], [3.258, 8.44, 24.298], [4.63, 8.437, 22.827], [9.672, 4.938, 20.691], [10.938, 5.025, 18.973], [6.07, 4.937, 24.349], [8.509, 8.439, 24.286], [9.915, 3.359, 15.672], [3.135, 10.254, 20.21], [0.586, 1.327, 18.778], [0.816, 8.436, 24.346], [5.741, 3.187, 22.536], [8.126, 10.057, 15.202], [7.217, 10.186, 23.918], [9.881, 8.437, 22.816], [9.523, 6.469, 18.655], [3.818, 4.874, 17.264], [4.086, 7.313, 18.501], [5.742, 6.686, 22.535], [4.628, 4.937, 22.828], [3.215, 10.193, 22.342], [4.451, 5.029, 20.484], [7.981, 4.374, 14.417], [0.918, 2.946, 14.693], [7.2, 3.151, 18.5], [7.666, 9.514, 12.473], [5.221, 4.42, 13.481], [5.45, 9.977, 14.54], [7.534, 9.765, 16.841], [1.002, 8.44, 16.684], [9.477, 8.226, 15.092], [4.757, 2.973, 18.789], [9.864, 6.14, 15.086], [6.237, 2.388, 14.877], [0.915, 5.701, 11.906], [9.967, 3.169, 18.733], [7.889, 4.374, 11.724], [5.979, 6.115, 14.982], [3.248, 10.09, 15.846], [6.999, 9.365, 14.035], [5.529, 8.456, 18.731], [1.495, 10.028, 15.955], [2.659, 6.882, 16.926], [4.424, 10.238, 18.701], [1.316, 5.07, 17.048], [1.216, 1.547, 13.796], [7.673, 2.9, 16.386], [4.677, 9.026, 15.767], [5.964, 8.859, 17.006], [4.313, 1.39, 14.788], [2.14, 2.999, 18.286], [7.0, 0.895, 17.345]]}, "notes_on_the_results": {"known_limit": "Where our DFT code holds a lanthanide's 4f shell in the core, it uses pslibrary's PAW files with an added f projector. That projector was set by agreement with VASP, so a repeat in VASP isn't wholly independent. "}, "run_times": ["melt and quench of 2 cells with the learned potential PET-MAD, 64 runs (174 atoms): 2,247 to 5,195 s each on 4 vCPUs (AMD EPYC, Intel Xeon).", "r²SCAN relaxation in our DFT code, 128 runs (174 atoms): 154 to 872 s each on 16 vCPUs (AMD EPYC, Intel Xeon).", "HSE06 single point in our DFT code, 4 runs (174 atoms): 819 to 1,365 s each on 16 vCPUs (AMD EPYC, Intel Xeon)."]}